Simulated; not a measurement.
{"formula": "YPd6As4", "space_group": "P-6m2", "property": "optical response and colour of a metal", "method": {"name": "r²SCAN", "program": "dft", "known_error": "In our tests on 21 metals, its reflectance near 633 nm missed the measured one by 4 percentage points in the median, but by 19 to 28 in copper, TiN and AuAl₂, and in an earlier test by 38 in VN."}, "notes": ["The spectrum is that of independent particles, without local fields or spin–orbit coupling. The free electrons' damping isn't calculated, but taken as 0.1 eV. The transitions between bands are smeared by 0.1 eV, and their lifetimes, which would smooth peaks and dips, are left out.", "A reflectance is a flat surface's at normal incidence, and the colour is that of its mirror reflection in daylight. They and ε are means over polarisations. The film is free-standing and has that mean ε, and the sunlight is AM1.5G. The sphere is far smaller than the wavelength, and a value for a range is a mean over photon energy. The dip is the lowest clear local minimum from 390 to 750 nm, and its place is only rough.", "The lowest plasmon is taken as the first energy at which ε₁ rises through zero with an ε₂ under 2, or under 5 if that zero is sharp. The strongest peak of energy loss can lie far higher. Over 8 eV ε₁ often grazes zero, so the plasmon can be many eV wide, and another zero could have counted. Its energy hasn't been tested against measurement."], "values": {"unscreened_plasma_energy_of_free_electrons_eV": 3.11, "least_unscreened_plasma_energy_over_polarisations_eV": 2.51, "polarisation_of_plasmon_and_onset": "along c", "lowest_plasmon_eV": 16.25, "interband_onset_eV": null, "reflectance_percent": {"450 nm": 42, "550 nm": 43, "633 nm": 50, "650 nm": 52}, "permittivity_at_633_nm": {"ε1": -2.3, "ε2": 13}, "dip_in_reflectance": {"wavelength_nm": 490, "reflectance_percent": 39}, "interband_ε2": {"0.5 eV": 87, "0.75 eV": 59, "1 eV": 45, "1.25 eV": 28, "1.5 eV": 18, "2 eV": 13, "3 eV": 11, "5 eV": 7.2}, "plasmonic_quality_−ε1/ε2_at_633_nm": 0.17, "colour_CIELAB": {"L*": 72, "a*": 6, "b*": 3, "C*": 6}, "sunlight_absorbed_by_an_opaque_piece_percent": 43, "daylight_through_a_10_nm_film_percent": 37, "width_of_hyperbolic_range_eV": 0.0, "absorption_of_a_small_sphere_in_water_um2_per_um3": {"400 to 700 nm": 19, "700 to 1350 nm": 6.2}, "mean_interband_ε2_from_800_to_2500_nm": 43}, "structure": {"cell": {"a": 7.381, "c": 3.947}, "sites": [["Y", "1a", 0, 0, 0], ["Pd", "3j", 0.5361, 0.4639, 0], ["Pd", "3k", 0.1961, 0.8039, 0.5], ["As", "1c", "1/3", "2/3", 0], ["As", "3k", 0.8144, 0.1856, 0.5]], "relaxed_in": "r²SCAN", "starting_structure": "a calculated one from the Alexandria database"}, "ground_state": {"method": "r²SCAN", "program": "dft", "energy_above_hull_meV_per_atom": 42, "magnetic_order": "none"}, "notes_on_the_results": {"notes": ["The free electrons' plasma energy is 3.11 eV (2.5 across c and 4.0 along c). The plasmon is given for light polarised along c, where the crystal conducts best. That polarisation's ε₁ first rises through zero at 2.05 eV, but with an ε₂ of 8.4 that is too damped to count as a plasmon. The lowest zero that is sharp, or has little loss, is the plasmon at 16.25 eV.", "For light polarised along c, the ε₂ of the transitions between bands is already over 1 at 0.3 eV, the lowest energy that is looked at, so no onset is given. A clear window, in which it stays under 1 just above the plasmon, is looked for only where the plasmon lies under 5 eV.", "At 633 nm, depending on the polarisation, it reflects 53% across c and 44% along c, a contrast of 9 points.", "The absorption of a small sphere of it in water has no strong, clear peak between 0.5 and 5 eV, but rises to 59 μm² per μm³ by 5 eV. The sphere's plasmon needs ε₁ near −3.5 and a small ε₂.", "From 3.43 eV to 5.25 eV, ε₁ is negative for one polarisation and positive for another, and that is the widest of several such stretches. But to count as hyperbolic it has to be larger in size than ε₂ in both, and no such range is 0.05 eV wide. Within that stretch it comes nearest at 4.40 eV, where ε is −0.80 + 8.4i across c and 1.1 + 9.3i along c."]}, "run_times": {"this_property": ["r²SCAN single point with independent-particle optics (11 atoms, 396 k-points, 182 bands, k·p interpolation between the k-points): 72 s on 4 vCPUs (AMD EPYC)."]}}